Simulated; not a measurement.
{"formula": "NH4MnPO4·H2O", "space_group": "Pmn2_1", "property": "electronic permittivity and Born charges", "method": {"name": "HSE06 perturbation theory, with the ions held, on the structure from r²SCAN+U+rVV10 (U = 1.7 eV on Mn), in its magnetic order", "program": "dft", "known_error": "In our tests of HSE06 on 15 magnetic insulators, beside four in which it gave no value or didn't finish, the electronic permittivity was typically 6% from the measured one, and no crystal's mean error was much over 10%, except in two compounds of Eu, whose values were 20 and 51% too high, but no tested crystal was molecular or hydrogen-bonded or was made of layers or chains."}, "notes": ["The indices and the reflectance, at normal incidence, hold well below the gap and above the vibrations, and the polarisability is by Clausius and Mossotti's relation. A single permittivity is a mean over directions, and the single index and the reflectance follow from the mean electronic permittivity. The principal indices are listed lowest first, and the birefringence is their spread.", "Tensors have x along a and y in the plane of a and b, and a Born tensor is that of the atom at its site's listed position, with a row for each direction of the field. An element's sites are numbered in the structure's order.", "The remaining notes are on the crystal's structure and ground state.", "In our tests on oxides of divalent Mn or Ni, the gap in r²SCAN with a U was mostly too narrow, by up to 1.8 eV.", "r²SCAN+U+rVV10 can choose the wrong magnetic order, or give one to a crystal that really has none."], "caution": "Some of these results are doubtful; see the notes after them.", "values": {"electronic_permittivity": 2.56, "refractive_index": 1.6, "principal_refractive_indices": [1.579, 1.606, 1.62], "birefringence": 0.041, "reflectance_below_the_gap": 0.053, "electronic_polarisability_Å3_per_formula_unit": 9.91, "electronic_permittivity_tensor": [[2.58, 0, 0], [0, 2.49, 0], [0, 0, 2.62]], "born_charges_e": [{"site": "N", "mean": -0.8, "tensor": [[-0.68, 0, 0], [0, -0.77, -0.02], [0, 0.02, -0.96]]}, {"site": "H1", "mean": 0.62, "tensor": [[0.23, 0, 0], [0, 0.62, -0.57], [0, -0.46, 1.0]]}, {"site": "H2", "mean": 0.6, "tensor": [[0.21, 0, 0], [0, 0.64, 0.6], [0, 0.46, 0.96]]}, {"site": "H3", "mean": 0.56, "tensor": [[0.68, 0.08, 0.18], [0.04, 0.36, 0.04], [0.16, 0.08, 0.65]]}, {"site": "H4", "mean": 0.46, "tensor": [[0.74, 0.21, 0.01], [0.26, 0.4, 0], [0.01, 0, 0.24]]}, {"site": "Mn", "mean": 2.29, "tensor": [[2.39, 0, 0], [0, 2.07, 0.1], [0, -0.06, 2.41]]}, {"site": "P", "mean": 3.39, "tensor": [[3.24, 0, 0], [0, 3.55, -0.04], [0, 0.15, 3.37]]}, {"site": "O1", "mean": -1.07, "tensor": [[-1.15, 0, 0], [0, -0.97, 0.14], [0, 0.14, -1.09]]}, {"site": "O2", "mean": -1.67, "tensor": [[-1.2, 0, 0], [0, -1.37, 0.44], [0, 0.52, -2.43]]}, {"site": "O3", "mean": -1.85, "tensor": [[-1.42, 0, 0], [0, -2.46, 0.19], [0, 0.13, -1.66]]}, {"site": "O4", "mean": -1.78, "tensor": [[-2.23, 0.42, 0.2], [0.39, -1.42, -0.21], [0.19, -0.26, -1.68]]}]}, "structure": {"cell": {"a": 5.701, "b": 8.806, "c": 4.826}, "sites": [["N", "2a", 0, 0.0271, 0], ["H", "2a", 0, 0.9576, 0.1754], ["H", "2a", 0, 0.9623, 0.8184], ["H", "4b", 0.1358, 0.3013, 0.566], ["H", "4b", 0.1487, 0.0929, 1.004], ["Mn", "2a", 0, 0.4753, 0.1212], ["P", "2a", 0, 0.7005, 0.5533], ["O", "2a", 0, 0.2885, 0.4448], ["O", "2a", 0, 0.6689, 0.8628], ["O", "2a", 0, 0.8728, 0.501], ["O", "4b", 0.2164, 0.6263, 0.4087]], "relaxed_in": "r²SCAN+U+rVV10 (U = 1.7 eV on Mn)", "starting_structure": "a measured one, of the deuterated compound, from the Crystallography Open Database"}, "ground_state": {"method": "r²SCAN+U+rVV10", "program": "dft", "energy_above_hull_meV_per_atom": 0, "magnetic_order": "antiferromagnetic"}, "notes_on_the_results": {"notes": ["Light that passes straight through the layers has indices of 1.606 and 1.620, which differ by 0.014.", "The structure's stability wasn't tested in HSE06. In r²SCAN+U+rVV10 a vibration at Γ is imaginary, at 92i cm⁻¹."]}, "run_times": {"this_property": ["HSE06 single point (28 atoms, 12 k-points, spin-polarised): 83 s on 16 vCPUs (Intel Xeon).", "HSE06 DFPT permittivity and Born charges with their ground state (28 atoms, 12 k-points, further k-points of its own for the field's response, spin-polarised): 12 min on 16 vCPUs (Intel Xeon).", "Together these used 3.6 vCPU-hours."]}}